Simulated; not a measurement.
{"step": "NCCN* → CCN* + N*", "face": "Rh(211)", "about": "Part of a survey of atoms and small clusters of C, B, Si and P, some with N or O, which a precursor or co-reactant might leave in the thermal atomic layer deposition of Rh on itself. The slab was cut from the crystal at rev-vdW-DF2's lattice (a = 3.811 Å), and is 8.4 Å thick, with its lowest 50% of atoms held. It has (111) terraces three atoms wide, between (100) steps. In rev-vdW-DF2's tests of this slab with Cl, CO and an adatom, a finer k-mesh than the energies' moved an energy of adsorption by up to 0.02 eV (1.3%), a wider cell (where the site was the same) by 0.006 eV (0.4%), and more held layers by 0.03 eV (1.7%), where the percentages are of those energies' mean size. The clean slab has no moment in rev-vdW-DF2, but r²SCAN+rVV10 has a magnetic state that is 2 meV an atom lower, which isn't used.", "method": "Plane-wave PAW DFT in our DFT code. rev-vdW-DF2 made the structures and vibrations, from starts that learned potentials proposed, and r²SCAN+rVV10, optB88-vdW and RPBE are single points on those structures. optB88-vdW is close kin to rev-vdW-DF2, so their agreement shows little, and RPBE has no dispersion, so it binds large fragments too weakly. A star marks what is adsorbed. Each fragment is alone in its cell on a clean face, where a film that grows is crowded and rough. Energies are electronic, with no zero-point energy unless they say so. The slab is Rh72, with its lowest 36 atoms held, in a cell of 1.07 nm² by 25 Å, with a dipole correction. Its k-mesh is 2×2 shifted for structures and 3×3 for energies, which are extrapolated from a Gaussian smearing of 0.2 eV. Each energy had a search for lower electronic states. rev-vdW-DF2's also tested for a magnet, and the other methods have spin only where it found one. Wavenumbers are with the slab held still, so by the reduced mass the stretch of a bond to one of its atoms is too low, by up to about half where that atom is much the lighter. Reactants and products are each at their lowest found, and apart, from runs that aren't among those timed here. Atoms count as bonded within 1.22 times the sum of their covalent radii plus 0.1 Å, and hollows of different stacking aren't told apart.", "search": "The learned potential PET-MAD began 18 scans and 40 guesses with the bonds half made, and refined the lowest, which it also tried at 24 other places. Another learned potential climbed from 32 copies of the lowest tops. DFT tried 3 of the lowest paths, and a lower one may exist. Moves between sites and conformers are taken to be faster than the step. One calculator jumped between all these structures, which is the likely cause of any warning on its trajectory's energy.", "known_errors": ["Against 15 barriers of small molecules on Ru, Rh, Ir and NiAl, derived from measurements (three are those of functionals that match molecular beams, one of them RPBE), the mean absolute error was 0.41 eV (46% of the mean size) in rev-vdW-DF2, 0.50 (55%) in r²SCAN+rVV10, 0.35 (39%) in optB88-vdW and 0.16 (18%) in RPBE. On average rev-vdW-DF2 put the 7 from the gas 0.56 eV (77%) too low, the 5 splittings on the surface 0.29 eV (31%) too low and the 3 recombinations 0.28 eV (22%) too high. In rev-vdW-DF2, 29 differences between them of over 0.2 eV (0.87 on average) were 58% off, and 86% had the right sign. So rev-vdW-DF2 missed our pass mark (0.2 eV and 25%, with differences under 50% off and 85% right in sign). RPBE met it. Trends between faces are barely tested. No measured case had a halogen, a precursor or a large ligand, or was on Mo or a silicide.", "No measured case had B, Si, P, a bare cluster or a C–C scission, and the error in an energy of formation grows with each atom.", "A random 162 steps were searched again on PET-MAD alone, about three times as hard and from another seed. In rev-vdW-DF2 its top was over 0.1 eV lower (about 14% of a typical barrier) in 24, and that much higher in 11. Only 10 of the lower ones were converged saddles that lead to the products, and those were at most 0.5 eV lower.", "As a test of the program alone, VASP made r²SCAN+rVV10 single points on the same structures for 1099 steps of smaller fragments without spin. Its barriers differed from our DFT code's by a mean 0.004 eV (0.6% of their mean size), and by at most 0.03."], "outcome": "The top is a saddle that was converged on DFT's forces, with a negative curvature along its mode. DFT relaxations from its two sides gave the structures before and after it. Those could stop at 0.05 eV/Å, so either may be a shelf and no true minimum.", "top_above_the_reactants_eV": {"rev-vdW-DF2": 0.96, "r²SCAN+rVV10": 1.11, "optB88-vdW": 0.82, "RPBE": 0.54, "range": "0.57 eV, 66% of their mean size (0.29 eV without RPBE)"}, "reaction_energy_eV": {"rev-vdW-DF2": -0.8, "r²SCAN+rVV10": -0.86, "optB88-vdW": -0.8, "RPBE": -0.8, "range": "0.06 eV, 7% of their mean size (0.06 eV without RPBE)", "signs": "agree"}, "rates": {"about": "By transition-state theory, at kT/h over the highest in free energy of the top and the two sides, with no tunnelling, diffusion or count of equivalent paths. Where two fragments meet, a constant is per site, and is to be multiplied by both coverages. The adsorbate's atoms vibrate harmonically on a rigid slab, with imaginary modes and those under 50 cm⁻¹ raised to that, which understates the entropy of what is loosely bound.", "°C": [200, 300, 400], "forward": {"rev-vdW-DF2_zero_point_change_to_the_top_eV": -0.01, "rev-vdW-DF2_prefactor_over_the_top_at_300_°C_per_s": "3.3e+13", "log10_rate_constant_per_s": {"rev-vdW-DF2": [3.3, 5.2, 6.5], "r²SCAN+rVV10": [1.8, 3.9, 5.4], "optB88-vdW": [4.9, 6.5, 7.6], "RPBE": [7.8, 8.9, 9.6], "range": [6.0, 5.0, 4.2], "range_without_RPBE": [3.1, 2.6, 2.2]}}, "backward": {"rev-vdW-DF2_zero_point_change_to_the_top_eV": 0.0, "rev-vdW-DF2_prefactor_over_the_top_at_300_°C_per_s": "4.9e+13", "log10_rate_constant_per_s": {"rev-vdW-DF2": [-5.1, -1.8, 0.5], "r²SCAN+rVV10": [-7.4, -3.6, -1.0], "optB88-vdW": [-3.6, -0.5, 1.6], "RPBE": [-0.7, 1.8, 3.6], "range": [6.7, 5.4, 4.6], "range_without_RPBE": [3.8, 3.1, 2.6]}}}, "in_rev-vdW-DF2": {"apart": {"NCCN*": "N to 2 Rh; C to 2 Rh; C to 3 Rh; N to 1 Rh", "CCN*": "C to 3 Rh; C to 2 Rh; N to 2 Rh", "N*": "N to 3 Rh"}, "along_the_path": {"before": {"eV_against_the_top_on_the_structures_mesh": -0.94, "parting_C3–N4_Å": 1.39, "bonded": "C to 2 Rh; N to 3 Rh"}, "top": {"eV_against_the_top_on_the_structures_mesh": 0.0, "parting_C3–N4_Å": 2.1, "bonded": "C to 2 Rh; N to 3 Rh"}, "after": {"eV_against_the_top_on_the_structures_mesh": -0.17, "parting_C3–N4_Å": 2.89, "bonded": "C to 2 Rh; N to 3 Rh"}}, "at_the_top": {"bonds_to_the_slab_Å": {"C3–Rh(s)": [1.94, 1.94], "N4–Rh(s)": [1.92, 1.95, 1.95]}, "own_bonds_Å": {"N1–C2": 1.17, "C2–C3": 1.39}, "bader_charge_e": -0.97, "bader_charges_e": {"N1": -1.04, "C2": 0.86, "C3": -0.12, "N4": -0.67}, "work_function_eV": {"clean": 5.15, "with_it": 6.01}, "d_band_centre_of_the_bonded_atoms_when_clean_eV": -1.76, "largest_move_of_a_slab_atom_Å": 0.14, "wavenumbers_cm-1": "322i 59 72 308 359 389 435 474 536 571 1126 2138", "structure_Å": "N1 0.00 0.00 3.47; C2 -0.35 -0.31 2.40; C3 -0.77 -0.73 1.14; N4 0.33 0.64 0.00; Rh(s) -2.40 -0.57 0.10; Rh(s) -0.30 -2.29 0.09; Rh(s) 1.13 -0.56 -1.31; Rh(s) -1.00 1.18 -1.31; Rh(s) 1.49 2.05 -0.59"}}, "run_times": ["a search for a fragment's poses with the learned potential PET-MAD (76 atoms): 357 s on 16 vCPUs (AMD EPYC).", "a search for a step's saddles with the learned potential PET-MAD (76 atoms): 515 s on 16 vCPUs (AMD EPYC).", "rev-vdW-DF2 search for a saddle and its ends in our DFT code, with the learned potential PET-MAD choosing the steps (76 atoms): 910 s on 16 vCPUs (AMD EPYC).", "rev-vdW-DF2 relaxation of a slab in our DFT code (72 atoms): 34 s on 16 vCPUs (AMD EPYC).", "rev-vdW-DF2 single point on a slab in our DFT code, with a search for lower electronic states, 3 runs (72 to 76 atoms): 25 to 737 s each on 16 vCPUs (AMD EPYC, Intel Xeon).", "r²SCAN+rVV10 single point on a slab in our DFT code, with a search for lower electronic states, 2 runs (72 to 76 atoms): 122 to 187 s each on 16 vCPUs (AMD EPYC).", "optB88-vdW single point on a slab in our DFT code, with a search for lower electronic states, 2 runs (72 to 76 atoms): 38 to 68 s each on 16 vCPUs (AMD EPYC).", "RPBE single point on a slab in our DFT code, with a search for lower electronic states, 2 runs (72 to 76 atoms): 29 to 125 s each on 16 vCPUs (AMD EPYC, Intel Xeon).", "searches for saddles and their ends with a learned potential, and not DFT (76 atoms): 14 s on one shared H100.", "rev-vdW-DF2 force constants of an adsorbate by finite differences in our DFT code (76 atoms): 1,399 s on 16 vCPUs (Intel Xeon)."]}